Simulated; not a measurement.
{"formula": "Ni7Ge4", "space_group": "P-6m2", "property": "relaxed structure and formation energy", "method": {"name": "r²SCAN", "program": "dft", "known_error": "On alloys and other crystals with few anions or none in our tests, it missed measured formation enthalpies by 0.05 eV per atom and volumes by 1.5% on average. Its competing phases and elements may have used any of our builds. Put on one zero, their energies agreed within 0.13 meV per atom in nine of ten, but about one magnetic run in fifty ended in another state."}, "notes": ["A learned potential took the relaxation's first steps, and DFT finished it. No distortion of lower symmetry was looked for, except any that an order of spins or orbitals brings, so the crystal may be unstable against one.", "The hull is built from a list of measured and predicted phases of these elements, in the same method. Most of those were relaxed by a learned potential and then loosely by DFT, which in a few left the potential's cell as it was.", "In our tests the cohesive energies of 22 transition metals missed by 0.4 eV per atom on average, and a compound carries its elements' errors in proportion.", "The states at the Fermi level are averaged over about 0.1 eV.", "A label such as Ni1 counts that element's sites, in the structure's order.", "The formation energy is relative to ferromagnetic fcc Ni and diamond Ge.", "The relaxed crystal is itself among the listed phases, one from the Materials Project."], "structure": {"cell": {"a": 3.936, "c": 9.93}, "sites": [["Ni", "1a", 0, 0, 0], ["Ni", "2h", "1/3", "2/3", 0.127], ["Ni", "2h", "1/3", "2/3", 0.3791], ["Ni", "2i", "2/3", "1/3", 0.2554], ["Ge", "1e", "2/3", "1/3", 0], ["Ge", "1f", "2/3", "1/3", 0.5], ["Ge", "2g", 0, 0, 0.2559]], "relaxed_in": "r²SCAN", "before_relaxation": {"source": "a calculated one from the Alexandria database", "space_group": "P-6m2", "cell": {"a": 3.981, "c": 10.05}, "sites": [["Ni", "1a", 0, 0, 0], ["Ni", "2h", "1/3", "2/3", 0.1269], ["Ni", "2h", "1/3", "2/3", 0.379], ["Ni", "2i", "2/3", "1/3", 0.2553], ["Ge", "1e", "2/3", "1/3", 0], ["Ge", "1f", "2/3", "1/3", 0.5], ["Ge", "2g", 0, 0, 0.2564]]}}, "values": {"formation_energy_eV_per_atom": -0.221, "energy_above_hull_meV_per_atom": 46, "cohesive_energy_eV_per_atom": 4.59, "band_gap_eV": 0.0, "states_at_fermi_level_per_eV_per_atom": 0.63, "unenhanced_sommerfeld_coefficient_mJ_per_K2_per_mol_of_atoms": 1.49, "density_g_per_cm3": 8.74, "volume_Å3_per_atom": 12.11, "magnetic_order": "none", "dimensions_of_bonding": 3, "is_polar": false, "nearest_neighbours_Å": {"Ni–Ge": 2.27, "Ni–Ni": 2.4}, "neighbours": {"Ni1 and Ni4": "5 Ge at 2.27 to 2.54 Å and 6 Ni at 2.58 to 2.61 Å", "Ni2": "8 Ni at 2.50 to 2.61 Å and 6 Ge (3 at 2.60 and 3 at 2.61 Å)", "Ni3": "5 Ni (1 at 2.40, 1 at 2.50 and 3 at 2.58 Å) and 6 Ge (3 at 2.57 and 3 at 2.58 Å)", "Ge1": "11 Ni (3 at 2.27, 2 at 2.54 and 6 at 2.60 Å)", "Ge2": "8 Ni (2 at 2.43 and 6 at 2.57 Å)", "Ge3": "10 Ni at 2.27 to 2.61 Å"}, "shortest_distances_of_other_pairs_Å": {"Ge–Ge": 3.32}, "lowest_mixture_of_other_formulas": [{"formula": "Ni5Ge3", "space_group": "C2/c", "share_of_atoms": 0.909, "formation_energy_eV_per_atom": -0.27, "structure_is_from": "the Materials Project"}, {"formula": "Ni3Ge", "space_group": "Pm-3m", "share_of_atoms": 0.091, "formation_energy_eV_per_atom": -0.244, "structure_is_from": "the Materials Project"}], "energy_above_that_mixture_meV_per_atom": 46}, "notes_on_the_results": {"notes": ["Another structure of this formula, one from the Materials Project in space group Imm2, lies 20 meV per atom below the crystal. That structure has a formation energy of −0.241 eV per atom and 12.0 Å³ per atom, and is listed with 11 atoms in its primitive cell. On its own mesh of k-points, that structure's gap is zero in r²SCAN.", "No lower state came from starting with parallel or opposed spins."]}, "run_times": {"relaxation_and_ground_state": ["The learned potential PET-OMat, first guess at the structure, which DFT may not use (11 atoms): 11 s on 4 vCPUs (Intel Xeon).", "r²SCAN single point, 8 runs (11 atoms): from 14 s (108 k-points, spin-polarised) to 32 s (324 k-points, spin-polarised, light settings) on 4 vCPUs (AMD EPYC), summing to 3.1 min.", "r²SCAN single point, 4 runs (22 atoms, spin-polarised, light settings): from 18 s (162 k-points) to 36 s (200 k-points) on 16 vCPUs (AMD EPYC), summing to 1.9 min.", "r²SCAN relaxation (11 atoms, 400 k-points, 6 steps): 13 s on 16 vCPUs (AMD EPYC).", "r²SCAN single point with band energies (11 atoms, 400 k-points, bands at 156 k-points): 14 s on 16 vCPUs (AMD EPYC).", "Together these used 50 vCPU-minutes."]}}